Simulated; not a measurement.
{"formula": "Hf2Ge", "space_group": "P-62m", "property": "orbital make-up of the electronic states", "method": {"name": "r²SCAN, with Löwdin's projections of the states", "program": "our DFT code", "known_error": "In our tests on 61 crystals, our DFT code and VASP agreed within 0.05 eV on a centre and 1 point on a share nine times in ten, but another choice of orbitals often changes a share by 10 to 60% of itself, and typically moves a centre by 0.1 eV, or by 0.3 for an early metal's d and 0.7 for a metal's p."}, "notes": ["Our DFT code projects the states on free atoms' orbitals, made orthogonal by Löwdin's method, and our own script averages over energy, so counts and shares are approximate.", "A shell's centre is the mean energy of the middle 80% of its filled states, over all its element's atoms, and its marks are the means around their 10% and 90% points. Its count includes its share of the bonds, so a formally empty shell has one too.", "Energies are from the Fermi level, and states are counted down to −17 eV. A shell may have gaps between its marks, so its centre is a mean and needn't be a level. Weight in a distant band can pull a mark far out, and the centre too.", "Densities of states are of both spins, and are converged to about 5%, except beside narrow peaks and in dips. Those at the Fermi level are averaged over about 0.1 eV, so beside a steep edge they take in its tail.", "The rest of the states lies in shells that aren't named, such as most elements' outer s, or in no orbital, as between the atoms. Most metals' empty p shells aren't projected on, so their neighbours' counts and shares take in part of that weight.", "These states are calculated without spin–orbit coupling, which would split Hf 5d."], "caution": "The crystal's structure or ground state is in some doubt; see the notes after the results.", "structure": {"cell": {"a": 7.338, "c": 3.747}, "sites": [["Hf", "3f", 0.4046, 0, 0], ["Hf", "3g", 0.7439, 0, 0.5], ["Ge", "1a", 0, 0, 0], ["Ge", "2d", "1/3", "2/3", 0.5]], "relaxed_in": "r²SCAN", "starting_structure": "a calculated one from the Alexandria database"}, "values": {"filled_shells": {"Hf 5d": {"electrons_per_atom": 3.1, "centre_eV": -1.83, "lower_mark_eV": -5.9, "upper_mark_eV": -0.4}, "Ge 4s": {"electrons_per_atom": 1.3, "centre_eV": -9.21, "lower_mark_eV": -10.1, "upper_mark_eV": -6.4}, "Ge 4p": {"electrons_per_atom": 3.1, "centre_eV": -3.11, "lower_mark_eV": -5.0, "upper_mark_eV": -1.4}}, "states_at_the_fermi_level_per_eV_per_atom": 0.34, "mean_states_per_eV_per_atom_in_ranges_from_the_fermi_level": {"−1.5 to 0 eV": 0.91, "−0.3 to 0 eV": 0.5, "0 to 0.3 eV": 0.32, "0 to 1.5 eV": 0.57}, "shares_at_the_fermi_level_percent": {"Hf 5d": 87, "Ge 4p": 8, "Ge 4s": 1, "the rest": 5}, "states_at_the_fermi_level_per_eV_per_atom_of_its_element": {"Hf 5d": 0.44, "Ge 4s": 0.008, "Ge 4p": 0.081}}, "ground_state": {"method": "r²SCAN", "program": "our DFT code", "energy_above_hull_meV_per_atom": 45, "magnetic_order": "none"}, "notes_on_the_results": {"notes": ["Within 1.5 eV of the Fermi level the density of states, per eV and atom and averaged over about 0.1 eV, is highest (1.41) at −0.85 eV. It stays above half of that from −1.33 to −0.28 eV. Within 1.5 eV of the Fermi level it is lowest (0.23) at +0.40 eV.", "The remaining notes are on the crystal's structure and ground state.", "The crystal lies 45 meV per atom above another structure of this formula, one from the Materials Project in space group I4/mcm."]}, "run_times": {"this_property": ["Our DFT code, r²SCAN single point with density of states (9 atoms, 360 k-points, 2,178-point k-mesh for the density of states): 39 s on 16 vCPUs (AMD EPYC)."]}}